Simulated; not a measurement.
{"formula": "PuTiO5", "space_group": "C2/m", "property": "electric field gradients and quadrupole couplings", "method": {"name": "r²SCAN+U (U = 1 eV on Pu and 1.4 eV on Ti)", "program": "dft", "known_error": "In our tests on 74 crystals, none a known magnet or with a U, 83 quadrupole couplings lay typically 10% from the measured ones, but small ones can be far off, and in four salts with nearly degenerate d orbitals Fe's Mössbauer splittings were mostly 1.6 to 3 times too large."}, "notes": ["The gradients are for atoms at rest. Vzz is the tensor's principal value of largest size. A coupling is the size of eQVzz/h, for the isotope's tabulated quadrupole moment Q (Stone, IAEA, INDC(NDS)-0833, 2021). A site's number counts its element's sites in the structure's order.", "Spin–orbit coupling is left out, which can move the gradients at and beside Pu. In our tests it moved some heavy elements' by next to nothing, and Bi's in Bi₂Se₃ by over half.", "The gradients are those of the magnetic state, whose order, uneven filling of the orbitals or slight distortion can give a site a gradient or an asymmetry that the structure's symmetry forbids. Where it makes a site's atoms differ, the largest is given. An NQR line leaves out the hyperfine field of that order, which would split it.", "The remaining notes are on the crystal's structure and ground state.", "r²SCAN+U can choose the wrong magnetic order, or give one to a crystal that really has none."], "caution": "Some of these results are doubtful; see the notes after them.", "values": {"sites": {"Pu": {"Vzz_1e21_V_per_m2": null}, "Ti": {"Vzz_1e21_V_per_m2": 13.5, "asymmetry": 0.53, "Vzz_axis": "at 90° to its shortest bond (to O)", "isotope": "49Ti", "quadrupole_coupling_size_MHz": 80.7, "highest_NQR_line_MHz": 16.8}, "O1": {"Vzz_1e21_V_per_m2": 1.0, "asymmetry": 0.82, "isotope": "17O", "quadrupole_coupling_size_MHz": 0.618, "highest_NQR_line_MHz": 0.168}, "O2": {"Vzz_1e21_V_per_m2": 6.3, "asymmetry": 0.28, "isotope": "17O", "quadrupole_coupling_size_MHz": 3.9, "highest_NQR_line_MHz": 1.15}, "O3": {"Vzz_1e21_V_per_m2": -2.62, "asymmetry": 0.33, "isotope": "17O", "quadrupole_coupling_size_MHz": 1.62, "highest_NQR_line_MHz": 0.476}}}, "structure": {"cell": {"a": 9.949, "b": 3.717, "c": 6.291, "beta": 129.17}, "sites": [["Pu", "2a", 0, 0, 0], ["Ti", "2d", 0, 0.5, 0.5], ["O", "2c", 0, 0, 0.5], ["O", "4i", 0.2314, 0, 0.2853], ["O", "4i", 0.4619, 0, 0.1597]], "relaxed_in": "r²SCAN+U (U = 1 eV on Pu and 1.4 eV on Ti)", "starting_structure": "a calculated one from the Alexandria database"}, "ground_state": {"method": "r²SCAN+U", "program": "dft", "energy_above_hull_meV_per_atom": 147, "magnetic_order": "antiferromagnetic"}, "notes_on_the_results": {"notes": ["In 10²¹ V/m², Vzz comes out as −113 (asymmetry 0.67) at Pu. That isn't given as a value, since the f shell may be partly filled, and this calculation can't be relied on for which of its orbitals are filled.", "Where the asymmetry is near 1, Vzz's sign and axis say little.", "The remaining notes are on the crystal's structure and ground state.", "The crystal's relaxation began in space group Immm with 7 atoms in the primitive cell, and didn't keep that symmetry.", "The ground state's moments on plutonium are the spins alone, without the orbital moments that spin–orbit coupling brings. The real moments on plutonium, and their order, may be quite different, or they may vanish.", "The electrons with a U may settle in several states, and this is the lowest that a search found in this cell. An order of f orbitals can distort a crystal far more here than it really does."]}, "run_times": {"this_property": ["r²SCAN+U single point with electric field gradients (14 atoms, 200 k-points, spin-polarised): 38 s on 16 vCPUs (Intel Xeon)."]}}